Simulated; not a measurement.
{"formula": "CoAlW2O8", "space_group": "P-1", "property": "orbital make-up of the electronic states", "method": {"name": "r²SCAN+U (U = 2.3 eV on Co and 3 eV on W), with Löwdin's projections of the states", "program": "our DFT code", "known_error": "In our tests on eleven compounds of Cr to Ni, VASP's U, which acts on other orbitals than our DFT code's, gave the d states 1 to 9 points more of the valence edge, in one made the lowest empty state another band's, and moved the d states' centre up by up to 0.4 eV and the anion's p down by up to 0.6 in the five where those were compared, while another choice of orbitals often changes a share by 10 to 60% of itself."}, "notes": ["Our DFT code projects the states on free atoms' orbitals, made orthogonal by Löwdin's method, and our own script averages over energy, so counts and shares are approximate.", "A shell's centre is the mean energy of the middle 80% of its filled states, over all its element's atoms, and its marks are the means around their 10% and 90% points. Its count includes its share of the bonds, so a formally empty shell has one too.", "What a shell has below the lowest energy that is counted, as in the 2s bands of N, O and F, is left out, so its count can be short.", "Energies are from the valence-band top, and states are counted down to −12 eV. A shell may have gaps between its marks, so its centre is a mean and needn't be a level. Weight in a distant band can pull a mark far out, and the centre too.", "The U lowers the filled states of the shell that it acts on and raises the empty ones, so these figures depend on its size.", "The shares of the highest filled and the lowest empty state are means over any states that are degenerate with them. Those within 0.3 eV can differ, since a flatter band nearby can outweigh that state.", "The rest of the states lies in shells that aren't named, such as most elements' outer s, or in no orbital, as between the atoms. Most metals' empty p shells aren't projected on, so their neighbours' counts and shares take in part of that weight.", "These states are calculated without spin–orbit coupling, which would split W 5d.", "The remaining notes are on the crystal's structure and ground state.", "The gap in r²SCAN+U may be too narrow, but a U on Mo or W can also open a gap in a crystal that is really a metal.", "The magnetic orders were compared without spin–orbit coupling, which is strong on W, and can change which is lowest.", "r²SCAN+U can choose the wrong magnetic order, or give one to a crystal that really has none."], "caution": "The crystal's structure or ground state is in some doubt; see the notes after the results.", "structure": {"cell": {"a": 4.993, "b": 5.557, "c": 9.071, "alpha": 90.46, "beta": 89.26, "gamma": 89.06}, "sites": [["Co", "2i", 0.2441, 0.1468, 0.2602], ["Al", "2i", 0.2549, 0.1577, 0.7409], ["W", "2i", 0.2446, 0.6777, 0.9969], ["W", "2i", 0.2444, 0.6625, 0.4962], ["O", "2i", 0.0641, 0.384, 0.1108], ["O", "2i", 0.0696, 0.8604, 0.1352], ["O", "2i", 0.0837, 0.3799, 0.6235], ["O", "2i", 0.1208, 0.8888, 0.6328], ["O", "2i", 0.3843, 0.8955, 0.8745], ["O", "2i", 0.4102, 0.3839, 0.3923], ["O", "2i", 0.4246, 0.3835, 0.8906], ["O", "2i", 0.425, 0.8665, 0.356]], "relaxed_in": "r²SCAN+U (U = 2.3 eV on Co and 3 eV on W)", "starting_structure": "a calculated one from the Materials Project"}, "values": {"filled_shells": {"Co 3d": {"electrons_per_atom": 7.2, "centre_eV": -3.62, "lower_mark_eV": -6.6, "upper_mark_eV": -1.6}, "Al 3p": {"electrons_per_atom": 0.6, "centre_eV": -6.66, "lower_mark_eV": -8.3, "upper_mark_eV": -4.0}, "W 5d": {"electrons_per_atom": 3.1, "centre_eV": -6.04, "lower_mark_eV": -8.3, "upper_mark_eV": -1.7}, "O 2p": {"electrons_per_atom": 5.0, "centre_eV": -4.99, "lower_mark_eV": -7.7, "upper_mark_eV": -2.6}}, "shares_within_0.3_eV_of_the_valence_band_top_percent": {"W 5d": 52, "O 2p": 38, "Co 3d": 5, "Al 3p": 1, "the rest": 4}, "shares_within_0.3_eV_of_the_conduction_band_bottom_percent": {"W 5d": 69, "O 2p": 20, "Co 3d": 4, "Al 3p": 1, "the rest": 6}, "shares_of_the_highest_filled_state_percent": {"W 5d": 47, "O 2p": 45, "Co 3d": 4, "Al 3p": 1, "the rest": 3}, "shares_of_the_lowest_empty_state_percent": {"W 5d": 70, "O 2p": 18, "Co 3d": 4, "Al 3p": 1, "the rest": 7}}, "ground_state": {"method": "r²SCAN+U", "program": "our DFT code", "energy_above_hull_meV_per_atom": 52, "magnetic_order": "antiferromagnetic"}, "notes_on_the_results": {"notes": ["The remaining notes are on the crystal's structure and ground state.", "The electrons with a U may settle in several states, and this is the lowest that a search found in this cell.", "A U works against bonds between atoms of Mo or W, and favours moments in their place: in our tests with r²SCAN, it removed the pairs of MoO₂'s measured structure, and took the real La₂Mo₂O₇ from 9 to 67 meV per atom above the hull. Here such atoms have moments and lie near enough to bond, so those moments, the structure and any gap may be false, and the crystal may seem more stable than it is."]}, "run_times": {"this_property": ["Our DFT code, r²SCAN+U single point with density of states (48 atoms, 45 k-points, 360-point k-mesh for the density of states, spin-polarised): 7.4 min on 16 vCPUs (AMD EPYC)."]}}